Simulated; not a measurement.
{"formula": "Li2Cd2O3", "space_group": "C2/m", "property": "band gap", "method": {"name": "HSE06, without phonons or spin–orbit coupling, but for the values that name the coupling", "program": "dft", "known_error": "In our tests on 31 oxides and halides of Zn, Cd, Ga, In, Ge, Sn or Sb, HSE06's gap was nearly always narrower than the measured one, by 0.55 eV on average."}, "notes": ["Coordinates of k are in the reciprocal axes of the conventional cell."], "caution": "The crystal's structure or ground state is in some doubt; see the notes after the results.", "structure": {"cell": {"a": 10.584, "b": 3.208, "c": 5.357, "beta": 114.81}, "sites": [["Li", "4i", 0.1795, 0, 0.3288], ["Cd", "4i", 0.395, 0, 0.1558], ["O", "2a", 0, 0, 0], ["O", "4i", 0.2103, 0, 0.7044]], "relaxed_in": "r²SCAN", "starting_structure": "a calculated one from the Alexandria database"}, "values": {"band_gap_eV": 1.64, "gap_type": "indirect", "valence_top_at": "zone-boundary point k = (1, 0, −0.5)", "conduction_bottom_at": "Γ", "least_direct_gap_eV": 1.82, "least_direct_gap_at": "Γ", "band_gap_with_spin_orbit_eV": 1.64}, "ground_state": {"method": "r²SCAN", "program": "dft", "energy_above_hull_meV_per_atom": 55, "band_gap_eV": 0.85, "magnetic_order": "none"}, "notes_on_the_results": {"notes": ["Spin–orbit coupling doesn't change the gap in r²SCAN on this structure, and so is taken not to change HSE06's.", "The remaining notes are on the crystal's structure and ground state.", "Learned potentials relaxed some other structures of this formula and put them higher, and DFT didn't calculate them, so one may still be lower."]}, "run_times": {"this_property": ["HSE06 single point with band energies (7 atoms, 225 k-points, bands at 6 k-points): 18 s on 16 vCPUs (Intel Xeon).", "r²SCAN+SOC single point with band energies (7 atoms, 200 k-points, with a search for the band edges over many further k-points): 10 s on 16 vCPUs (Intel Xeon).", "Together these used 7.5 vCPU-minutes.", "Of these, the runs added for a study of the band edges with spin–orbit coupling (methods run: r²SCAN+SOC) used 2.7 vCPU-minutes.", "A calculation may also rest on runs that weren't added for it."]}}